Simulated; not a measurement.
{"formula": "ThRhSi3", "space_group": "I4mm", "property": "phonon-limited electrical resistivity", "method": {"name": "Harmonic phonons and their coupling to the electrons by linear response in PBEsol, with spin–orbit coupling, and then the Boltzmann equation, whose result our own script scales to the converged plasma energy", "program": "dft", "known_error": "In our tests on 16 heavy metals it gave 0.6 to 1.3 times the measured resistivities, and typically 0.85 times."}, "notes": ["The mesh of phonons stands for a supercell 12 Å wide. The electrons' smearing of 0.4 eV, with which the phonons were calculated, can hide a weak charge-density wave. For the sums over the Fermi surface, the phonons and their coupling were interpolated onto a much denser mesh.", "The resistivity that is given without an axis is the inverse of the conductivity's mean over directions, the mean free path is a mean too, and the plasma energy a root mean square.", "In our tests on 19 superconductors, which were without spin–orbit coupling, λ in PBEsol missed the value inferred from experiment by a factor of 1.4 on average.", "It's in PBEsol since we don't run r²SCAN's linear response with spin–orbit coupling."], "caution": "Some of these results are doubtful; see the notes after them.", "structure": {"cell": {"a": 4.262, "c": 9.665}, "sites": [["Th", "2a", 0, 0, 0], ["Rh", "2a", 0, 0, 0.3439], ["Si", "2a", 0, 0, 0.5894], ["Si", "4b", 0, 0.5, 0.2357]], "relaxed_in": "r²SCAN", "starting_structure": "a calculated one from the Materials Project"}, "values": {"resistivity_300K_microohm_cm": 28, "resistivity_by_axis_300K_microohm_cm": {"a": 23, "c": 50}, "resistivity_rise_300K_percent_per_K": 0.38, "resistivity_77K_microohm_cm": 3.8, "resistivity_of_8nm_wire_along_best_of_three_axes_300K_microohm_cm": 37, "current_weighted_mean_free_path_300K_nm": 7.5, "drude_lifetime_300K_fs": 12, "electronic_thermal_conductivity_by_wiedemann_franz_300K_W_per_m_K": 26, "plasma_energy_eV": 3.9, "plasma_energy_by_axis_eV": {"a": 4.3, "c": 2.8}, "root_mean_square_fermi_speed_1e6_m_per_s": 0.54, "states_of_both_spins_at_fermi_level_per_eV_per_atom": 0.33, "electron_phonon_coupling_lambda": 0.37, "transport_electron_phonon_coupling": 0.37, "phonon_energy_below_which_half_of_the_transport_coupling_lies_meV": 18, "phonon_energy_below_which_half_of_the_resistivity_at_77K_lies_meV": 15}, "ground_state": {"method": "r²SCAN", "program": "dft", "energy_above_hull_meV_per_atom": 0, "magnetic_order": "none"}, "notes_on_the_results": {"notes": ["The values aren't for the structure given, but for the one to which it relaxes again in PBEsol without spin–orbit coupling, where its volume is 2.0% smaller.", "In μΩ cm, the resistivity is 1207 times the transport coupling, λ_tr, over the square of the plasma energy in eV, times 0.92 for how fully 300 K excites the phonons, and times 1.03 for the rest: the current favours the states that scatter least, and the bands change within kT of the Fermi level. The rise with temperature and the value at 77 K are by Ziman's formula, which at 77 K lay 10 to 80% above the full Boltzmann equation in our tests.", "The wire is a square one along a, the best of three directions at right angles, whose walls scatter every electron diffusely. Wires in other directions may differ: in our two tests on cubic metals, they gave up to 7% more in NiAl, and about twice as much in ReO₃.", "The mean free path isn't scaled to the converged plasma energy, and its convergence with the mesh for the Fermi surface wasn't checked. With an eighth of the points on the mesh for the Fermi surface, the resistivity comes out within 1%, and the wire's differs by under 1%. The full mesh's density of states is within 3% of the converged one. The phonons' own mesh wasn't refined. At q = (0.5, 0, 0.5) in the reciprocal axes of the cell that is given, where a distortion would double the primitive cell, the phonons are merely interpolated, so an instability there could be missed."]}, "run_times": {"this_property": ["PBEsol single point, 2 runs (5 atoms): 7 s (128 k-points) and 12 s (1,152 k-points) on 4 vCPUs (Intel Xeon).", "PBEsol relaxation (5 atoms, 432 k-points, 5 steps): 13 s on 4 vCPUs (Intel Xeon).", "PBEsol+SOC DFPT electron–phonon coupling with its ground state, Boltzmann resistivity and Eliashberg equations (5 atoms, 432 k-points, 16-point q-mesh, 8,192-point fine k- and q-mesh): 3.9 h on 60 vCPUs (Intel Xeon).", "Together these used 231 vCPU-hours."]}}